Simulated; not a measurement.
{"formula": "Ag3TeS3Cl", "space_group": "R3m", "property": "effective masses", "method": {"name": "r²SCAN+rVV10 without spin–orbit coupling or phonons, as the bare bands' conductivity masses, averaged over each edge's carriers at 300 K", "program": "The DFT code and BoltzTraP2 26.3.1", "known_error": "In our tests against HSE06 with spin–orbit coupling, r²SCAN's mean masses were 8% off for the electrons of 12 semiconductors and 13% off for the holes of nine, which were mostly too light."}, "notes": ["A carrier's mass is the harmonic mean over directions.", "The distance to the next band is the least at one k-point, among the states within 0.1 eV of the edge.", "A density-of-states mass gives the effective density of states at 300 K, and can lie under the conductivity mass where a band isn't parabolic.", "Spin–orbit coupling on its heavy atoms can change the masses markedly.", "Coordinates of k are in the reciprocal axes of the conventional cell.", "The remaining notes are on the crystal's structure and ground state.", "r²SCAN+rVV10 puts Cu's and Ag's filled d levels too high, so such a compound's gap is typically 0.6 to 1.1 eV too narrow, and can close."], "structure": {"cell": {"a": 7.756, "c": 11.302}, "sites": [["Ag", "9b", 0.1345, 0.8655, 0], ["Te", "3a", 0, 0, 0.6722], ["S", "9b", 0.1534, 0.8466, 0.7774], ["Cl", "3a", 0, 0, 0.3364]], "relaxed_in": "r²SCAN+rVV10", "starting_structure": "a calculated one, made by putting other elements into a structure from the Materials Project or the Crystallography Open Database and relaxing it with the learned potential PET-OMat"}, "values": {"electron_mass_mₑ": 0.39, "electron_masses_by_direction_mₑ": {"in the ab plane": 0.34, "along c": 0.56}, "electron_density_of_states_mass_mₑ": 0.35, "effective_density_of_conduction_states_at_300_K_per_cm3": 5.2e+18, "conduction_bottom_at": "Γ", "distance_to_the_next_conduction_band_eV": 0.15, "hole_mass_mₑ": 1.1, "hole_masses_by_direction_mₑ": {"in the ab plane": 1.2, "along c": 0.86}, "hole_density_of_states_mass_mₑ": 1.0, "effective_density_of_valence_states_at_300_K_per_cm3": 2.5e+19, "valence_top_at": "zone-boundary point k = (0, 0, 1.5)", "distance_to_the_next_valence_band_eV": 0.43}, "ground_state": {"method": "r²SCAN+rVV10", "program": "dft", "energy_above_hull_meV_per_atom": 2, "magnetic_order": "none"}, "run_times": {"this_property": ["r²SCAN+rVV10 single point with band energies, 2 runs (8 atoms, 50 k-points): 13 s (bands at 22 k-points) and 18 s (bands at 44 k-points) on 4 vCPUs (Intel Xeon).", "r²SCAN+rVV10 single point with band energies, 4 runs (8 atoms, 50 k-points): from 13 s (bands at 145 k-points) to 18 s (bands at 190 k-points) on 16 vCPUs (Intel Xeon), summing to 62 s.", "BoltzTraP2, band interpolation and Boltzmann transport (8 atoms, 6 bands, 361 irreducible k-points): 24 s on 4 vCPUs (AMD EPYC).", "Together these used 20 vCPU-minutes."]}}